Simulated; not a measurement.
{"formula": "ZnFe3(P2O7)2", "space_group": "P2_1/c", "property": "Bader charges", "method": {"name": "r²SCAN+U (U = 2.5 eV on Fe), with Bader's analysis of the density", "program": "our DFT code", "known_error": "In our tests on over 100 crystals, our DFT code's and VASP's mean charges of an element differed by 0.01 e in the median, and by about 0.3 e at most, in perchlorates, where our DFT code's match a calculation with all the electrons."}, "notes": ["Sites are numbered by element in the order of the structure's list, and are given only where an element's atoms differ by 0.05 e or more.", "A Bader charge is not an oxidation state: in a salt it's usually smaller, and in an alloy it also counts how the atoms share the space.", "Our own script averages the atoms' charges, and gives any maximum of the density on a bond between two like atoms of a non-metal or metalloid to those atoms.", "The remaining notes are on the crystal's structure and ground state.", "In our tests on oxides, the gap in r²SCAN with a U missed measured ones by 0.5 eV on average, and was about as often too wide as too narrow.", "r²SCAN+U can choose the wrong magnetic order, or give one to a crystal that really has none."], "caution": "The crystal's structure or ground state is in some doubt; see the notes after the results.", "structure": {"cell": {"a": 7.194, "b": 7.413, "c": 9.64, "beta": 112.11}, "sites": [["Zn", "2a", 0, 0, 0], ["Fe", "2b", 0.5, 0, 0], ["Fe", "4e", 0.3145, 0.1325, 0.4837], ["P", "4e", 0.076, 0.0874, 0.7013], ["P", "4e", 0.3568, 0.7036, 0.1871], ["O", "4e", 0.1324, 0.2337, 0.6141], ["O", "4e", 0.1428, 0.5525, 0.8396], ["O", "4e", 0.1515, 0.6023, 0.161], ["O", "4e", 0.1838, 0.1092, 0.8735], ["O", "4e", 0.2933, 0.6175, 0.6053], ["O", "4e", 0.4725, 0.5882, 0.1178], ["O", "4e", 0.4638, 0.71, 0.3581]], "relaxed_in": "r²SCAN+U (U = 2.5 eV on Fe)", "starting_structure": "a calculated one from the Materials Project"}, "values": {"mean_charges_e": {"Zn": 1.47, "Fe": 1.54, "P": 3.88, "O": -1.54}, "charges_of_unlike_sites_e": {"O1": -1.53, "O2": -1.53, "O3": -1.63, "O4": -1.53, "O5": -1.51, "O6": -1.54, "O7": -1.53}, "mean_basin_volumes_Å3": {"Zn": 10.2, "Fe": 9.7, "P": 2.8, "O": 13.4}}, "ground_state": {"method": "r²SCAN+U", "program": "our DFT code", "energy_above_hull_meV_per_atom": 50, "magnetic_order": "ferrimagnetic", "kind_of_order_is_decided_in_this_method": false}, "notes_on_the_results": {"notes": ["The remaining notes are on the crystal's structure and ground state.", "The magnetic order is undecided, since the lowest states are too close to rank with confidence."]}, "run_times": {"this_property": ["Our DFT code, r²SCAN+U single point with Bader charges (44 atoms, 100 k-points, spin-polarised): 2.5 min on 16 vCPUs (AMD EPYC)."]}}